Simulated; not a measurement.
{"formula": "TaNb2Mo3", "space_group": "P4/mmm", "property": "relaxed structure and formation energy", "method": {"name": "r²SCAN", "program": "dft", "known_error": "On alloys and other crystals with few anions or none in our tests, it missed measured formation enthalpies by 0.05 eV per atom and volumes by 1.5% on average. Its competing phases and elements may have used any of our builds. Put on one zero, their energies agreed within 0.13 meV per atom in nine of ten, but about one magnetic run in fifty ended in another state."}, "notes": ["A learned potential took the relaxation's first steps, and DFT finished it. No distortion of lower symmetry was looked for, except any that an order of spins or orbitals brings, so the crystal may be unstable against one.", "The values with spin–orbit coupling rest on a further run, with no atom moved. All the others leave it out.", "The hull is built from a list of measured and predicted phases of these elements, in the same method. Most of those were relaxed by a learned potential and then loosely by DFT, which in a few left the potential's cell as it was.", "In our tests the cohesive energies of 22 transition metals missed by 0.4 eV per atom on average, and a compound carries its elements' errors in proportion.", "The states at the Fermi level are averaged over about 0.1 eV.", "A label such as Mo1 counts that element's sites, in the structure's order.", "The formation energy is relative to bcc Ta, bcc Nb and bcc Mo.", "Our list of phases has no other structure of this formula, so none was compared."], "values": {"formation_energy_eV_per_atom": -0.152, "energy_above_hull_meV_per_atom": 2, "cohesive_energy_eV_per_atom": 6.44, "band_gap_eV": 0.0, "states_at_fermi_level_per_eV_per_atom": 0.57, "unenhanced_sommerfeld_coefficient_mJ_per_K2_per_mol_of_atoms": 1.34, "density_g_per_cm3": 10.87, "volume_Å3_per_atom": 16.66, "magnetic_order": "none", "formation_energy_with_spin_orbit_eV_per_atom": -0.155, "band_gap_with_spin_orbit_eV": 0.0, "states_at_fermi_level_with_spin_orbit_per_eV_per_atom": 0.56, "dimensions_of_bonding": 3, "is_polar": false, "nearest_neighbours_Å": {"Nb–Mo": 2.78, "Ta–Mo": 2.79}, "neighbours": {"Ta": "8 Mo at 2.79 Å, 4 Ta at 3.22 Å and 2 Nb at 3.22 Å", "Nb": "8 Mo (4 at 2.78 and 4 at 2.79 Å), 5 Nb at 3.22 Å and 1 Ta at 3.22 Å", "Mo1": "8 Nb at 2.79 Å and 6 Mo at 3.22 Å", "Mo2": "4 Nb at 2.78 Å, 4 Ta at 2.79 Å and 6 Mo at 3.22 Å"}, "lowest_mixture_of_other_formulas": [{"formula": "Nb5Mo4", "space_group": "P-3m1", "share_of_atoms": 0.536, "formation_energy_eV_per_atom": -0.125, "structure_is_by_analogy": true}, {"formula": "Ta2Mo3", "space_group": "I4/mmm", "share_of_atoms": 0.357, "formation_energy_eV_per_atom": -0.199, "structure_is_from": "Alexandria"}, {"formula": "Ta2Nb3Mo4", "space_group": "P-3m1", "share_of_atoms": 0.107, "formation_energy_eV_per_atom": -0.156, "structure_is_by_analogy": true}], "energy_above_that_mixture_meV_per_atom": 2}, "structure": {"cell": {"a": 3.217, "c": 9.659}, "sites": [["Ta", "1a", 0, 0, 0], ["Nb", "2g", 0, 0, 0.3331], ["Mo", "1d", 0.5, 0.5, 0.5], ["Mo", "2h", 0.5, 0.5, 0.1669]], "relaxed_in": "r²SCAN", "before_relaxation": {"source": "a calculated one from the Open Quantum Materials Database", "space_group": "P4/mmm", "cell": {"a": 3.229, "c": 9.693}, "sites": [["Ta", "1a", 0, 0, 0], ["Nb", "2g", 0, 0, 0.3332], ["Mo", "1d", 0.5, 0.5, 0.5], ["Mo", "2h", 0.5, 0.5, 0.1667]]}}, "notes_on_the_results": {"notes": ["The relaxed crystal is itself among the listed phases, one from OQMD.", "No lower state came from starting with parallel spins."]}, "run_times": {"relaxation_and_ground_state": ["The learned potential PET-MAD, first guess at the structure, which DFT may not use (6 atoms): 10 s on 4 vCPUs (Intel Xeon).", "r²SCAN single point, 5 runs (6 atoms): from 6 s (324 k-points, light settings) to 10 s (324 k-points, spin-polarised, light settings) on 4 vCPUs (AMD EPYC), summing to 42 s.", "r²SCAN relaxation (6 atoms, 384 k-points, 5 steps): 12 s on 4 vCPUs (AMD EPYC).", "r²SCAN relaxation (6 atoms, 864 k-points, 4 steps): 11 s on 16 vCPUs (AMD EPYC).", "r²SCAN single point with band energies (6 atoms, 432 k-points, bands at 211 k-points): 15 s on 4 vCPUs (AMD EPYC).", "r²SCAN single point with density of states (6 atoms, 243 k-points, 1,944-point k-mesh for the density of states): 10 s on 4 vCPUs (AMD EPYC).", "r²SCAN+SOC single point with density of states (6 atoms, 243 k-points, 1,944-point k-mesh for the density of states): 16 s on 16 vCPUs (AMD EPYC).", "Together these used 13 vCPU-minutes."]}}